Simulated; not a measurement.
{"formula": "NaGdO2", "space_group": "I4_1/amd", "property": "orbital make-up of the electronic states", "method": {"name": "r²SCAN, with Löwdin's projections of the states", "program": "our DFT code", "known_error": "In our tests on 61 crystals, our DFT code and VASP agreed within 0.05 eV on a centre and 1 point on a share nine times in ten, but another choice of orbitals often changes a share by 10 to 60% of itself, and typically moves a centre by 0.1 eV, or by 0.3 for an early metal's d and 0.7 for a metal's p."}, "notes": ["Our DFT code projects the states on free atoms' orbitals, made orthogonal by Löwdin's method, and our own script averages over energy, so counts and shares are approximate.", "A shell's centre is the mean energy of the middle 80% of its filled states, over all its element's atoms, and its marks are the means around their 10% and 90% points. Its count includes its share of the bonds, so a formally empty shell has one too.", "What a shell has below the lowest energy that is counted, as in the 2s bands of N, O and F, is left out, so its count can be short.", "r²SCAN puts Gd's filled 4f states about 3 eV too high, and its empty ones too low.", "Energies are from the valence-band top, and states are counted down to −12 eV. A shell may have gaps between its marks, so its centre is a mean and needn't be a level. Weight in a distant band can pull a mark far out, and the centre too.", "The shares of the highest filled and the lowest empty state are means over any states that are degenerate with them. Those within 0.3 eV can differ, since a flatter band nearby can outweigh that state.", "The d shell of Gd is wide enough to take in part of the neighbours' states, so its weight in the filled states can be too high.", "These states are calculated without spin–orbit coupling, which would split Gd 4f.", "The remaining notes are on the crystal's structure and ground state.", "The gap in r²SCAN is typically 20 to 30% too narrow, by our tests.", "r²SCAN can choose the wrong magnetic order, or give one to a crystal that really has none."], "caution": "Some of these results are doubtful; see the notes after them.", "structure": {"origin_choice": 2, "cell": {"a": 4.652, "c": 10.472}, "sites": [["Na", "4a", 0, 0.75, 0.125], ["Gd", "4b", 0, 0.25, 0.375], ["O", "8e", 0, 0.25, 0.153]], "relaxed_in": "r²SCAN", "starting_structure": "a measured one from the Crystallography Open Database"}, "values": {"filled_shells": {"Gd 5d": {"electrons_per_atom": 1.3, "centre_eV": -1.93, "lower_mark_eV": -2.7, "upper_mark_eV": -1.0}, "Gd 4f": {"electrons_per_atom": 7.1, "centre_eV": -1.97, "lower_mark_eV": -2.3, "upper_mark_eV": -1.1}, "O 2p": {"electrons_per_atom": 5.0, "centre_eV": -1.39, "lower_mark_eV": -2.5, "upper_mark_eV": -0.4}}, "shares_within_0.3_eV_of_the_valence_band_top_percent": {"O 2p": 80, "Gd 4f": 16, "Gd 5d": 1, "the rest": 3}, "shares_within_0.3_eV_of_the_conduction_band_bottom_percent": {"Gd 5d": 16, "Gd 4f": 9, "O 2p": 2, "the rest": 73}, "shares_of_the_highest_filled_state_percent": {"O 2p": 82, "Gd 4f": 14, "Gd 5d": 1, "the rest": 3}, "shares_of_the_lowest_empty_state_percent": {"Gd 4f": 4, "O 2p": 1, "the rest": 95}}, "ground_state": {"method": "r²SCAN", "program": "our DFT code", "energy_above_hull_meV_per_atom": 0, "magnetic_order": "antiferromagnetic"}, "notes_on_the_results": {"notes": ["The rest of the states lies in shells that aren't named, such as most elements' outer s, or in no orbital, as between the atoms. At the conduction-band bottom it is so large that the named shells are a poor description. Most metals' empty p shells aren't projected on, so their neighbours' counts and shares take in part of that weight."]}, "run_times": {"this_property": ["Our DFT code, r²SCAN single point with density of states (8 atoms, 6×6×6 k-mesh, 13×13×13 k-mesh for the density of states, spin-polarised): 23 s on 16 vCPUs (AMD EPYC)."]}}